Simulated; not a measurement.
{"formula": "RbKTl2Te2", "space_group": "P-3m1", "property": "relaxed structure and formation energy", "method": {"name": "r²SCAN+rVV10", "program": "our DFT code"}, "notes": ["The values with spin–orbit coupling rest on a further run, with no atom moved. All the others leave it out. In our tests on six compounds, our DFT code and VASP differed by 0.01 eV per atom on average in the coupling's effect on the formation energy.", "The hull is built from a list of measured and predicted phases of these elements, in the same method. Most of those were relaxed by a learned potential and then loosely by DFT, which in a few left the potential's cell as it was.", "Without spin–orbit coupling, which lowers free atoms of Tl, Pb, Bi and Po, the cohesive energy is too high.", "The formation energy is relative to bcc Rb, bcc K, hcp Tl and trigonal Te.", "Our list of phases has no other structure of this formula, so none was compared.", "The gap in r²SCAN+rVV10 is typically 20 to 30% too narrow, by our tests.", "With spin–orbit coupling a gap in r²SCAN+rVV10 is usually too narrow, so it needn't be nearer the real one than the gap without."], "values": {"formation_energy_eV_per_atom": -0.764, "energy_above_hull_meV_per_atom": 23, "cohesive_energy_eV_per_atom": 2.67, "band_gap_eV": 1.48, "gap_is_direct": false, "least_direct_gap_eV": 1.84, "density_g_per_cm3": 6.09, "volume_Å3_per_atom": 35.82, "magnetic_order": "none", "formation_energy_with_spin_orbit_eV_per_atom": -0.736, "band_gap_with_spin_orbit_eV": 1.19, "least_direct_gap_with_spin_orbit_eV": 1.22, "dimensions_of_bonding": 3, "is_polar": false, "nearest_neighbours_Å": {"Tl–Te": 3.32, "K–Tl": 3.72, "Rb–K": 3.76}, "neighbours": {"Rb": "2 K at 3.76 Å, 6 Te at 3.88 Å and 6 Tl at 3.92 Å [RbTe₆ octahedron, angles 84 to 96°]", "K": "6 Tl at 3.72 Å, 6 Te at 3.75 Å and 2 Rb at 3.76 Å [KTe₆ octahedron, angles 80 to 100°]", "Tl": "4 Te (3 at 3.32 and 1 at 3.42 Å), 3 K at 3.72 Å and 3 Rb at 3.92 Å [1 more Te at 4.09 Å]", "Te": "4 Tl (3 at 3.32 and 1 at 3.42 Å), 3 K at 3.75 Å and 3 Rb at 3.88 Å"}, "lowest_mixture_of_other_formulas": [{"formula": "KTlTe", "space_group": "Pnma", "share_of_atoms": 0.5, "formation_energy_eV_per_atom": -0.779, "structure_is_by_analogy": true}, {"formula": "RbTlTe", "space_group": "Pnma", "share_of_atoms": 0.5, "formation_energy_eV_per_atom": -0.794, "structure_is_from": "Alexandria"}], "energy_above_that_mixture_meV_per_atom": 23}, "structure": {"cell": {"a": 5.748, "c": 7.512}, "sites": [["Rb", "1a", 0, 0, 0], ["K", "1b", 0, 0, 0.5], ["Tl", "2d", "1/3", "2/3", 0.277], ["Te", "2d", "1/3", "2/3", 0.7329]], "relaxed_in": "r²SCAN+rVV10", "before_relaxation": {"source": "a calculated one from the Alexandria database", "space_group": "P-3m1", "cell": {"a": 5.811, "c": 8.039}, "sites": [["Rb", "1a", 0, 0, 0], ["K", "1b", 0, 0, 0.5], ["Tl", "2d", "1/3", "2/3", 0.3021], ["Te", "2d", "1/3", "2/3", 0.7263]]}}, "notes_on_the_results": {"notes": ["DFT reaches this structure both by itself and after a learned potential has taken the relaxation's first steps. No distortion of lower symmetry was looked for, except any that an order of spins or orbitals brings, so the crystal may be unstable against one.", "Through its 4 Te, Tl shares edges with 3 Tl, and corners with 6 Tl (Tl–Te–Tl 120°). That count leaves out Rb and K.", "No moments survive from a start with parallel spins.", "The band gap is indirect, from a point near k = (0.35, 0.3, 0.5) to a point near k = (0.15, 0.15, 0). The least direct gap lies at a point near k = (0.32, 0.3, 0.5). Here k is in the reciprocal axes of the conventional cell."], "on_the_method": {"known_error": "On compounds with a large volume per atom in our tests, it missed measured formation enthalpies by 0.06 eV per atom and volumes by 1.7% on average. Its competing phases and elements may have used any of our builds. Put on one zero, their energies agreed within 0.13 meV per atom in nine of ten, but about one magnetic run in fifty ended in another state."}}, "run_times": {"relaxation_and_ground_state": ["The learned potential PET-MAD, first guess at the structure, which DFT may not use (6 atoms): 13 s on 4 vCPUs (AMD EPYC).", "Our DFT code, r²SCAN+rVV10 single point, 3 runs (6 atoms): from 5 s (48 k-points, spin-polarised) to 5 s (36 k-points) on 4 vCPUs, summing to 15 s.", "Our DFT code, r²SCAN+rVV10 relaxation, 3 runs (6 atoms): from 7 s (36 k-points, 2 steps) to 17 s (48 k-points, 7 steps) on 4 vCPUs (Intel Xeon), summing to 35 s.", "Our DFT code, r²SCAN+rVV10 relaxation (6 atoms, 240 k-points, 7 steps): 10 s on 16 vCPUs (Intel Xeon).", "Our DFT code, r²SCAN+rVV10 single point with band energies, 4 runs (6 atoms, 48 k-points): from 8 s (bands at 15 k-points) to 11 s (bands at 30 k-points) on 4 vCPUs (Intel Xeon), summing to 41 s.", "Our DFT code, r²SCAN+rVV10+SOC single point with band energies (6 atoms, 36 k-points, bands at 12 k-points): 13 s on 4 vCPUs (Intel Xeon).", "Our DFT code, r²SCAN+rVV10+SOC single point with band energies (6 atoms, 36 k-points, with a search for the band edges over many further k-points): 18 s on 16 vCPUs (Intel Xeon).", "Together these used 15 vCPU-minutes."]}}